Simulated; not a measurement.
{"material": "amorphous SiO₂/largely crystalline HfO₂ with an oxide layer of 75% Be and 25% Li", "family": "dipole layers between amorphous silica and largely crystalline hafnia", "design": {"dopant": "Li", "codopant": "Be", "share": 75}, "added_cations_1e14_per_cm2": {"Be": 5.44, "Li": 1.81}, "method": "Learned potentials made this structure. NEP89 quenched the two films, and PET-MAD relaxed them, and then, with every mass set to 25 u, melted the middle of the stack at 5000 K, held it at 3200 K for 4.5 ps, cooled it to 1400 K in 9 ps and then to 100 K, and relaxed it. r²SCAN at 500 eV (PAW, Γ point, dipole correction) then relaxed it for up to 12 steps, towards 0.12 eV/Å. Atoms tagged 0 stayed where the potentials put them, and those tagged 2 moved as one body. The undoped stacks' and crystalline oxides' values were calculated beforehand in the DFT code, with the same PAW files. A threshold shift is the vacuum step of a blank, which is the same stack with a layer of HfO₂, less this stack's.", "check_against_measurements": "This method missed its check: for six elements, differences between mean shifts were 0.32 V off, where 0.25 was allowed and predicting no change gives 0.44. That supports a large change's direction, and not its size. The other quantities are unchecked. No measured shift was compared for Be. No measured shift was compared for Li.", "limits": "There is no silicon channel, gate metal or fixed charge, and the layer was put at the interface by hand. The potentials have no explicit long-range electrostatics. PET-MAD's energies favour large dipoles more than r²SCAN's do, so it probably exaggerates differences between layers. The slab's free faces can set its gap. The melt's height is fixed by an assumed volume for each oxide, which the added thickness mostly repeats.", "note": "This is one small glass. Its step scatters from glass to glass by 0.6 to 1.2 V, depending on the layer, so only the mean of many is a prediction. A state's shares are as the DFT code divides it among the atoms, and another division would give other shares.", "zero_of_the_shifts": "The blank only adds HfO₂ to HfO₂, which should shift nothing, yet its vacuum step lies 0.26 ± 0.05 V from that of the stack with no layer, for an unknown cause. So the zero of these shifts is unsure by about that much, and those from the blank were mostly more negative than the measured ones. This layer's mean shift is negative from the blank and positive from the stack with no layer, so the calculation doesn't show which way it moves a threshold.", "threshold_shift_of_all_cells_V": {"mean": -0.21, "standard_error": 0.079, "cells": 128, "mean_from_the_stack_with_no_layer": 0.055}, "r2SCAN": {"vacuum_step_hafnia_less_silica_eV": -3.246, "slab_gap_eV": 2.497, "highest_filled_state_shares": {"O": 0.9, "Si": 0.01, "Hf": 0.01, "Be": 0.07, "Li": 0.0}, "lowest_empty_state_shares": {"O": 0.4, "Si": 0.0, "Hf": 0.6, "Be": 0.0, "Li": 0.0}, "threshold_shift_V": 1.405, "largest_force_left_eV_per_angstrom": 0.118, "dopants": {"Be": {"effective_coordination_number": 2.91, "oxygen_bond_angstrom": 1.562, "share_of_its_oxygens_on_Si": 0.81, "share_of_its_oxygens_on_Hf": 0.31}, "Li": {"effective_coordination_number": 2.67, "oxygen_bond_angstrom": 2.021, "share_of_its_oxygens_on_Si": 0.8, "share_of_its_oxygens_on_Hf": 0.4}}, "Si_O_Si_bridges": 39, "oxygens_on_one_Si": 18, "O_O_bonds": 0}, "structure_from_the_learned_potentials": {"cell_angstrom": [10.5, 10.5, 28.0], "elements": "O Si O Si O O Si Si O Si O Si O O O O Si O O O O Si Si O O O Si O O O O O Si O O O O Si O O O O Si O O Si Si Si O O O Si O O Si O O O O O O Si Si O O O O O Si Si Si Si O Hf O O Hf O O O Hf Hf O O O Hf O Hf O Hf O O Hf O O O O Hf O O O O O Hf Hf O O Hf Hf O O Hf Hf O Hf O O Hf O O O O O O O O Hf O Hf O Hf O O O O O O Hf O O O Hf Hf Hf Be Li Be O O Be O Be Be O Li O Be O O", "tags": "001110000111110001010111100110010101011101101011111100110110000000000011112222222112121111212222121111112121222222222121111222211122121211112111111111111111111", "positions_angstrom": [[10.264, 2.8, 5.616], [2.263, 7.018, 7.161], [3.13, 0.12, 12.716], [7.216, 0.322, 12.441], [3.192, 8.363, 11.149], [3.798, 2.827, 8.406], [10.419, 5.594, 7.656], [8.931, 3.667, 6.125], [3.517, 6.931, 6.158], [2.249, 9.329, 12.126], [6.215, 2.125, 9.486], [4.649, 2.609, 9.749], [8.03, 4.351, 11.696], [4.265, 1.09, 10.313], [2.628, 7.058, 8.741], [5.298, 7.05, 7.981], [6.586, 6.3, 8.574], [8.37, 9.895, 12.96], [7.691, 7.498, 8.639], [8.823, 6.669, 10.814], [1.378, 5.684, 6.977], [9.473, 5.764, 15.225], [6.051, 10.183, 15.161], [9.219, 2.518, 10.161], [1.097, 10.163, 11.268], [4.754, 1.205, 6.464], [3.985, 2.627, 6.801], [6.487, 10.299, 11.065], [3.389, 1.608, 14.494], [5.816, 10.239, 8.435], [1.142, 0.468, 6.246], [1.565, 8.415, 13.231], [9.658, 3.0, 8.686], [5.969, 0.416, 13.69], [2.437, 2.69, 6.253], [4.421, 5.287, 12.864], [10.167, 6.987, 8.433], [7.514, 5.83, 11.325], [4.476, 3.88, 10.657], [7.339, 9.276, 15.327], [7.506, 3.908, 5.339], [0.901, 7.774, 10.444], [5.774, 0.557, 9.838], [3.308, 9.922, 7.556], [9.928, 2.849, 12.774], [5.055, 7.336, 6.394], [0.485, 9.318, 10.032], [9.055, 7.557, 9.487], [6.464, 5.733, 10.07], [7.609, 1.857, 12.183], [9.387, 9.113, 9.847], [3.519, 4.534, 11.816], [1.452, 8.335, 6.652], [1.031, 9.946, 8.653], [2.401, 7.131, 10.358], [2.735, 3.208, 12.392], [5.306, 8.948, 6.17], [2.575, 5.67, 11.031], [6.858, 6.589, 12.563], [5.923, 6.235, 5.529], [10.247, 4.506, 8.838], [1.723, 9.815, 7.231], [6.281, 4.722, 6.1], [6.855, 5.044, 7.589], [4.933, 3.802, 6.172], [8.547, 2.899, 7.508], [9.44, 5.187, 6.435], [0.447, 2.175, 8.101], [0.943, 2.064, 6.532], [4.836, 10.209, 7.129], [2.186, 1.728, 15.562], [8.749, 2.911, 11.693], [9.29, 8.269, 17.096], [0.453, 9.432, 17.095], [0.596, 6.44, 22.598], [0.591, 8.882, 22.66], [9.346, 2.494, 22.237], [2.342, 6.489, 20.639], [4.092, 6.439, 22.596], [2.343, 1.242, 20.655], [2.342, 7.735, 22.228], [4.124, 4.237, 17.368], [0.718, 2.716, 18.583], [9.342, 9.214, 20.846], [4.456, 9.712, 15.179], [5.845, 2.494, 22.237], [4.078, 0.126, 18.803], [5.85, 1.542, 18.469], [7.604, 7.888, 18.866], [2.261, 6.845, 18.536], [5.84, 6.493, 20.638], [0.58, 5.348, 18.956], [0.595, 5.076, 21.121], [2.343, 3.96, 20.84], [7.594, 8.882, 22.661], [0.593, 3.638, 22.656], [7.442, 0.145, 18.993], [9.343, 7.738, 22.23], [7.53, 2.642, 18.786], [4.005, 7.875, 18.798], [6.047, 0.444, 16.686], [9.292, 3.234, 17.12], [4.041, 2.68, 18.711], [9.399, 6.872, 18.59], [4.093, 10.328, 21.137], [0.696, 0.186, 18.943], [9.346, 6.49, 20.642], [0.652, 4.23, 17.153], [7.594, 10.33, 21.14], [5.845, 3.964, 20.842], [7.594, 1.196, 22.614], [2.344, 2.492, 22.238], [0.593, 10.328, 21.138], [9.347, 3.96, 20.838], [7.596, 5.076, 21.119], [0.596, 1.195, 22.614], [4.091, 8.88, 22.658], [9.367, 1.665, 18.548], [4.094, 1.194, 22.613], [0.768, 1.992, 14.907], [4.164, 5.351, 19.003], [5.522, 6.8, 14.717], [9.79, 7.048, 14.357], [5.844, 9.218, 20.85], [7.597, 3.639, 22.652], [5.844, 1.246, 20.655], [5.842, 7.736, 22.228], [5.802, 5.569, 17.006], [7.666, 9.386, 17.366], [2.475, 2.98, 16.634], [4.093, 5.076, 21.121], [2.342, 9.215, 20.846], [7.678, 5.366, 18.885], [9.344, 1.241, 20.656], [0.586, 7.955, 18.797], [7.591, 6.442, 22.592], [2.284, 8.336, 17.007], [2.324, 1.518, 18.594], [9.89, 5.863, 16.85], [5.809, 3.067, 16.964], [4.093, 3.637, 22.654], [7.497, 4.133, 17.323], [3.998, 9.299, 17.223], [5.819, 6.898, 18.601], [5.499, 6.263, 13.306], [9.792, 0.08, 14.007], [0.431, 8.207, 14.211], [9.286, 0.324, 17.13], [7.871, 5.343, 15.502], [4.0, 0.185, 13.998], [5.795, 8.41, 17.238], [6.399, 6.071, 15.557], [2.944, 1.812, 12.874], [2.41, 5.431, 17.057], [7.96, 8.06, 13.508], [0.284, 9.412, 15.178], [0.062, 3.147, 14.078], [2.258, 0.501, 16.716], [10.465, 4.46, 14.988]]}, "structure_after_r2SCAN": {"cell_angstrom": [10.5, 10.5, 28.0], "elements": "O Si O Si O O Si Si O Si O Si O O O O Si O O O O Si Si O O O Si O O O O O Si O O O O Si O O O O Si O O Si Si Si O O O Si O O Si O O O O O O Si Si O O O O O Si Si Si Si O Hf O O Hf O O O Hf Hf O O O Hf O Hf O Hf O O Hf O O O O Hf O O O O O Hf Hf O O Hf Hf O O Hf Hf O Hf O O Hf O O O O O O O O Hf O Hf O Hf O O O O O O Hf O O O Hf Hf Hf Be Li Be O O Be O Be Be O Li O Be O O", "tags": "001110000111110001010111100110010101011101101011111100110110000000000011112222222112121111212222121111112121222222222121111222211122121211112111111111111111111", "positions_angstrom": [[10.264, 2.8, 5.616], [2.263, 7.018, 7.161], [3.211, 0.207, 12.645], [7.266, 0.414, 12.343], [3.258, 8.45, 11.058], [3.798, 2.827, 8.406], [10.419, 5.594, 7.656], [8.931, 3.667, 6.125], [3.517, 6.931, 6.158], [2.346, 9.403, 12.067], [6.24, 2.166, 9.422], [4.685, 2.656, 9.726], [8.146, 4.435, 11.743], [4.32, 1.147, 10.333], [2.628, 7.058, 8.741], [5.298, 7.05, 7.981], [6.586, 6.3, 8.574], [8.47, 10.05, 12.855], [7.691, 7.498, 8.639], [8.861, 6.727, 10.812], [1.378, 5.684, 6.977], [9.599, 5.923, 15.058], [6.154, 10.273, 15.064], [9.214, 2.529, 10.165], [1.115, 10.197, 11.274], [4.754, 1.205, 6.464], [3.985, 2.627, 6.801], [6.564, 10.344, 10.989], [3.602, 1.729, 14.369], [5.816, 10.239, 8.435], [1.142, 0.468, 6.246], [1.746, 8.468, 13.203], [9.658, 3.0, 8.686], [6.005, 0.451, 13.567], [2.437, 2.69, 6.253], [4.497, 5.308, 12.871], [10.167, 6.987, 8.433], [7.566, 5.875, 11.31], [4.523, 3.928, 10.639], [7.446, 9.373, 15.217], [7.506, 3.908, 5.339], [0.935, 7.807, 10.469], [5.803, 0.607, 9.796], [3.308, 9.922, 7.556], [9.923, 2.758, 12.777], [5.055, 7.336, 6.394], [0.499, 9.336, 10.036], [9.063, 7.586, 9.462], [6.507, 5.728, 10.076], [7.534, 1.983, 12.139], [9.403, 9.133, 9.848], [3.577, 4.596, 11.798], [1.452, 8.335, 6.652], [1.031, 9.946, 8.653], [2.438, 7.186, 10.345], [2.752, 3.284, 12.349], [5.306, 8.948, 6.17], [2.641, 5.75, 11.056], [6.905, 6.66, 12.53], [5.923, 6.235, 5.529], [10.247, 4.506, 8.838], [1.723, 9.815, 7.231], [6.281, 4.722, 6.1], [6.855, 5.044, 7.589], [4.933, 3.802, 6.172], [8.547, 2.899, 7.508], [9.44, 5.187, 6.435], [0.447, 2.175, 8.101], [0.943, 2.064, 6.532], [4.836, 10.209, 7.129], [2.403, 1.887, 15.425], [8.76, 2.952, 11.682], [9.436, 8.44, 16.938], [0.576, 9.619, 16.915], [0.739, 6.645, 22.444], [0.734, 9.087, 22.506], [9.489, 2.699, 22.083], [2.485, 6.694, 20.486], [4.235, 6.644, 22.443], [2.486, 1.447, 20.502], [2.485, 7.94, 22.075], [4.279, 4.418, 17.224], [0.878, 2.91, 18.403], [9.486, 9.419, 20.693], [4.561, 9.828, 15.098], [5.988, 2.699, 22.083], [4.22, 0.315, 18.675], [5.997, 1.723, 18.313], [7.753, 8.061, 18.712], [2.372, 7.015, 18.375], [5.983, 6.698, 20.485], [0.706, 5.528, 18.797], [0.738, 5.281, 20.968], [2.486, 4.165, 20.686], [7.737, 9.087, 22.508], [0.737, 3.843, 22.502], [7.577, 0.331, 18.852], [9.486, 7.943, 22.076], [7.676, 2.824, 18.636], [4.108, 8.047, 18.659], [6.204, 0.624, 16.531], [9.434, 3.408, 16.972], [4.196, 2.877, 18.586], [9.549, 7.042, 18.423], [4.236, 10.533, 20.984], [0.842, 0.39, 18.794], [9.489, 6.695, 20.489], [0.806, 4.39, 16.955], [7.738, 10.535, 20.986], [5.988, 4.169, 20.688], [7.738, 1.401, 22.461], [2.487, 2.696, 22.084], [0.736, 10.533, 20.984], [9.49, 4.165, 20.684], [7.74, 5.281, 20.965], [0.74, 1.4, 22.46], [4.234, 9.085, 22.504], [9.524, 1.857, 18.392], [4.238, 1.399, 22.459], [0.976, 2.168, 14.808], [4.31, 5.539, 18.859], [5.568, 6.959, 14.639], [9.911, 7.224, 14.217], [5.988, 9.423, 20.696], [7.74, 3.844, 22.498], [5.987, 1.451, 20.502], [5.986, 7.941, 22.075], [5.968, 5.75, 16.888], [7.812, 9.557, 17.229], [2.681, 3.133, 16.496], [4.236, 5.281, 20.967], [2.485, 9.42, 20.693], [7.836, 5.539, 18.747], [9.487, 1.446, 20.503], [0.712, 8.142, 18.67], [7.735, 6.646, 22.439], [2.383, 8.483, 16.855], [2.482, 1.714, 18.442], [10.051, 6.03, 16.676], [5.956, 3.239, 16.824], [4.236, 3.842, 22.5], [7.642, 4.308, 17.18], [4.084, 9.463, 17.108], [5.948, 7.092, 18.454], [5.535, 6.355, 13.256], [10.016, 0.323, 13.645], [0.545, 8.373, 14.104], [9.419, 0.504, 16.996], [7.997, 5.527, 15.357], [4.204, 0.293, 13.846], [5.912, 8.624, 17.152], [6.514, 6.238, 15.42], [3.043, 1.882, 12.771], [2.549, 5.582, 16.918], [8.098, 8.175, 13.301], [0.39, 9.634, 15.01], [0.19, 3.242, 13.961], [2.437, 0.661, 16.585], [10.575, 4.605, 14.81]]}, "run_times": ["melt and quench of 2 cells with the learned potential PET-MAD, 64 runs (159 atoms): 2,230 to 5,603 s each on 4 vCPUs (AMD EPYC, Intel Xeon).", "r²SCAN relaxation, 128 runs (159 atoms): 107 to 1,411 s each on 16 vCPUs (AMD EPYC, Intel Xeon).", "HSE06 single point, 4 runs (159 atoms): 487 to 757 s each on 16 vCPUs (AMD EPYC, Intel Xeon)."]}